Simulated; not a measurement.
{"formula": "CsNaMgO2", "space_group": "C2/c", "property": "spin–orbit splittings at the band edges", "method": {"name": "r²SCAN with spin–orbit coupling", "program": "dft", "known_error": "In our tests on 11 semiconductors with no atom heavier than tellurium, r²SCAN's split-off energies were typically 5% under the measured ones (in Carrier and Wei, arXiv:cond-mat/0403409), while its gaps are usually too narrow, and its spin splittings have had only one test against measurement (Sakano et al., arXiv:1205.3005)."}, "notes": ["The bands, and so the gap, were made self-consistent with spin–orbit coupling, with no atom moved.", "The crystal has an inversion, which with time reversal keeps every level twofold, so no band's spins are split.", "Coordinates of k are in the reciprocal axes of the conventional cell.", "The remaining notes are on the crystal's structure and ground state.", "The gap in r²SCAN is typically 20 to 30% too narrow, by our tests."], "values": {"r²SCAN_gap_without_the_coupling_eV": 3.91, "r²SCAN_gap_with_the_coupling_eV": 3.91, "valence_top_at": "near k = (0.22, 0, 0.12)", "conduction_bottom_at": "Γ", "valence_spin_splitting_meV": 0, "valence_spin_splitting_coefficient_α_eV_Å": 0, "conduction_spin_splitting_meV": 0, "conduction_spin_splitting_coefficient_α_eV_Å": 0}, "structure": {"cell": {"a": 6.568, "b": 10.438, "c": 5.577, "beta": 118.93}, "sites": [["Cs", "4e", 0, 0.1265, 0.25], ["Na", "4e", 0, 0.7657, 0.25], ["Mg", "4e", 0, 0.4927, 0.25], ["O", "8f", 0.1649, 0.3958, 0.086]], "relaxed_in": "r²SCAN", "starting_structure": "a calculated one, made by putting other elements into a structure from the Materials Project or the Crystallography Open Database and relaxing it with the learned potential PET-OMat"}, "ground_state": {"method": "r²SCAN", "program": "dft", "energy_above_hull_meV_per_atom": 18, "magnetic_order": "none"}, "notes_on_the_results": {"notes": ["Without the coupling, neither edge is a threefold level that lies clear of the other bands, so no split-off energy is given."]}, "run_times": {"this_property": ["r²SCAN+SOC single point with band energies (10 atoms, 60 k-points, with a search for the band edges over many further k-points): 7 s on 16 vCPUs (Intel Xeon)."]}}